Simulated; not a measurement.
{"formula": "K2LiInF6", "space_group": "Fm-3m", "property": "Bader charges", "method": {"name": "r²SCAN, with Bader's analysis of the density", "program": "our DFT code", "known_error": "In our tests on over 100 crystals, our DFT code's and VASP's mean charges of an element differed by 0.01 e in the median, and by about 0.3 e at most, in perchlorates, where our DFT code's match a calculation with all the electrons."}, "notes": ["A Bader charge is not an oxidation state: in a salt it's usually smaller, and in an alloy it also counts how the atoms share the space.", "Our own script averages the atoms' charges, and gives any maximum of the density on a bond between two like atoms of a non-metal or metalloid to those atoms.", "The remaining notes are on the crystal's structure and ground state.", "The gap of a halide in r²SCAN is typically 25 to 35% too narrow, by our tests."], "values": {"mean_charges_e": {"K": 0.9, "Li": 0.92, "In": 2.16, "F": -0.81}, "mean_basin_volumes_Å3": {"K": 18.2, "Li": 3.0, "In": 10.7, "F": 14.7}}, "structure": {"cell": {"a": 8.207}, "sites": [["K", "8c", 0.25, 0.25, 0.25], ["Li", "4a", 0, 0, 0], ["In", "4b", 0.5, 0.5, 0.5], ["F", "24e", 0.2477, 0, 0]], "relaxed_in": "r²SCAN", "starting_structure": "a calculated one from the Materials Project"}, "ground_state": {"method": "r²SCAN", "program": "our DFT code", "energy_above_hull_meV_per_atom": 0, "magnetic_order": "none"}, "run_times": {"this_property": ["Our DFT code, r²SCAN single point with Bader charges (10 atoms, 7×7×7 k-mesh): 8 s on 4 vCPUs (Intel Xeon)."]}}